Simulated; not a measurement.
{"layers_of": "iPr-amd", "formula": "C8H17N2", "series": "Only the coverage changes.", "abbreviations": {"iPr-amd": "N,N'-diisopropylacetamidinate, C8H17N2"}, "face": "Ni(111)", "about": "Part of a network of reactions for the thermal atomic layer deposition of Ni on itself. The slab was cut from the crystal at rev-vdW-DF2's lattice (a = 3.497 Å), and is 6.1 Å thick, with its lowest 50% of atoms held. It's a magnet in rev-vdW-DF2, with up to 0.7 μB on an atom, and the learned potentials that proposed its structures take no spin. In rev-vdW-DF2's tests of this slab with Cl, CO and an adatom, a finer k-mesh than the energies' moved an energy of adsorption by up to 0.01 eV (0.8%), a wider cell (where the site was the same) by 0.007 eV (0.4%), and more held layers by 0.01 eV (0.6%), where the percentages are of those energies' mean size. r²SCAN+rVV10 makes the clean slab a stronger magnet than rev-vdW-DF2 does (0.81 μB an atom against 0.65), and can stand apart on it: counted from CH₄ and H₂, it puts a C atom 0.48 eV higher, against at most 0.13 on the pure metals without spin.", "method": "Plane-wave PAW DFT in our DFT code. rev-vdW-DF2 made the structures and vibrations, from starts that learned potentials proposed, and r²SCAN+rVV10, optB88-vdW and RPBE are single points on those structures. optB88-vdW is close kin to rev-vdW-DF2, so their agreement shows little. RPBE has no dispersion, so it binds large fragments too weakly, to the slab and to each other. A star marks what is adsorbed. Energies are electronic, with no zero-point energy unless they say so. PET-MAD ran with D3 dispersion. The slab is Ni100, with its lowest 50 atoms held, in a cell of 1.32 nm² by 27.5 Å, with a dipole correction. Its k-mesh is 2×2 shifted for structures and 2×2 shifted for energies, which are extrapolated from a Gaussian smearing of 0.2 eV. Each energy had a search for lower electronic states. rev-vdW-DF2's also tested for a magnet, and the other methods have spin only where it found one. Each layer is the lowest that was found with every copy whole and touching the slab, and with no atom of the slab over about 1.8 Å from its site. It has to repeat with the cell, so an order that doesn't fit is missed. Copies may not come within bonding distance, of about 1.25 single bonds, except by metal, Si or B atoms, or as bare P. Nothing here tests a layer against breaking up, or against a compound of the film. The cell holds only a few copies, and some counts can't pack evenly in it. So where the binding jumps, and by how much, depends on the cell as well as on the ligand. ", "known_errors": ["Against 9 binding energies of H, O and small molecules on Ru, Rh and Ir, derived from measurements, the mean absolute error was 0.33 eV (29% of the mean size) in rev-vdW-DF2, 0.49 (43%) in r²SCAN+rVV10, 0.33 (29%) in optB88-vdW and 0.29 (25%) in RPBE. In rev-vdW-DF2, all of them were too strong. RPBE's error is mostly that of NH₃ and two alkanes, which it binds too weakly or not at all. In rev-vdW-DF2, 7 differences between them of over 0.2 eV (0.61 on average) were 25% off, and 100% had the right sign. So rev-vdW-DF2 missed our pass mark (0.2 eV and 25%, with differences under 50% off and 85% right in sign). Trends between faces are barely tested. No measured case had a halogen, a precursor or a large ligand, or was on Mo or a compound.", "Against the 7 densest layers seen in vacuum on Ru and Rh, the mean absolute error was 0.10 of a layer (17% of the mean size) in rev-vdW-DF2, 0.14 (23%) in r²SCAN+rVV10, 0.10 (17%) in optB88-vdW and 0.08 (14%) in RPBE. Ours end where one more molecule binds by under 30 kT, partly at assumed temperatures, and Cl's and Br's were 56% and 31% too dense in rev-vdW-DF2, though slow sticking may limit the measured ones. Against 2 measured falls of binding with coverage on Ru, the mean absolute error was 0.18 eV (41% of the mean size) in rev-vdW-DF2, 0.15 (34%) in r²SCAN+rVV10, 0.18 (40%) in optB88-vdW and 0.07 (16%) in RPBE. So rev-vdW-DF2 met our pass mark (20% in the layers, and 0.2 eV and 50% in the falls). No measured case was of a large ligand, or on Mo or a compound.", "For 42 random fragments and faces, a search twice as long from another seed differed by 0.010 eV a copy on average over 216 counts (4% of their mean change with coverage), and 0.24 at worst, where no atom of the slab had moved by over 0.8 Å. Where one had, it was 0.037 eV a copy on average over 69 counts (11% of their mean change with coverage), and 0.23 at worst.", "In 54 random cases with no spin in the narrower cells, VASP's r²SCAN+rVV10 gave the changes in a copy's mean energy with coverage within 0.011 eV of this program's on average (2.4% of their mean size), and 0.05 eV at worst."], "search": "At each count the learned potential PET-MAD began 48 to 112 relaxations, of ordered and random arrangements and of changes to the lowest. Another learned potential also ranked the lowest, with short anneals. DFT relaxed up to 5 of each count, and a lower one may exist.", "reaction": "8 CH4(g) + 2 NH3(g) → iPr-amd* + 10.5 H2(g)", "how_to_read": "A further copy's energy is the mean for those added since the row before. Structures have z from the clean slab's highest atom, and leave out H. Distances between copies leave out H.", "clean_face_in_rev-vdW-DF2": {"sides_Å": [[12.36, 0.0], [-6.18, 10.71]], "repeats_of_its_smallest_cell": 25, "work_function_eV": 5.34, "highest_atoms_Å": "Ni 1.24 0.71 -2.00; Ni 0.00 2.85 -2.00; Ni -1.23 5.00 -2.00; Ni -2.47 7.14 -2.00; Ni -3.71 9.28 -2.00; Ni 3.71 0.71 -2.00; Ni 2.47 2.85 -2.00; Ni 1.24 5.00 -2.00; Ni 0.00 7.14 -2.00; Ni -1.24 9.28 -2.00; Ni 6.18 0.71 -2.00; Ni 4.95 2.85 -2.00; Ni 3.71 5.00 -2.00; Ni 2.47 7.14 -2.00; Ni 1.24 9.28 -2.00; Ni 8.66 0.71 -2.00; Ni 7.42 2.85 -2.00; Ni 6.18 5.00 -2.00; Ni 4.95 7.14 -2.00; Ni 3.71 9.28 -2.00; Ni 11.13 0.71 -2.00; Ni 9.89 2.85 -2.00; Ni 8.66 5.00 -2.00; Ni 7.42 7.14 -2.00; Ni 6.18 9.28 -2.00; Ni 0.00 0.00 0.00; Ni -1.24 2.14 0.00; Ni -2.48 4.28 0.00; Ni -3.71 6.43 0.00; Ni -4.95 8.57 0.00; Ni 2.47 0.00 0.00; Ni 1.23 2.14 0.00; Ni 0.00 4.28 0.00; Ni -1.24 6.43 0.00; Ni -2.47 8.57 0.00; Ni 4.94 0.00 0.00; Ni 3.71 2.14 0.00; Ni 2.47 4.28 0.00; Ni 1.23 6.43 0.00; Ni 0.00 8.57 0.00; Ni 7.42 0.00 0.00; Ni 6.18 2.14 0.00; Ni 4.94 4.28 0.00; Ni 3.71 6.43 0.00; Ni 2.47 8.57 0.00; Ni 9.89 0.00 0.00; Ni 8.65 2.14 0.00; Ni 7.42 4.28 0.00; Ni 6.18 6.43 0.00; Ni 4.94 8.57 0.00"}, "layers": [{"copies": 1, "per_nm²": 0.8, "each_further_copy_eV": {"rev-vdW-DF2": 5.38, "r²SCAN+rVV10": 5.82, "optB88-vdW": 5.18, "RPBE": 9.07, "range": "3.89 eV, 61% of their mean size (0.64 eV without RPBE)", "signs": "agree"}, "in_rev-vdW-DF2": {"copies_by_their_bonds": {"H to 1 Ni; N to 1 Ni; N to 2 Ni": 1}, "bonds_to_the_slab_Å": {"H–Ni": "1.79", "N–Ni": "1.91 to 2.09"}, "mean_bader_charge_e": -0.36, "work_function_eV": 4.08, "moment_of_the_cell_μB": {"clean": 64.57, "with_it": 64.35}, "largest_move_of_a_slab_atom_Å": 0.17, "structure_Å": "C -2.46 11.00 4.11; C -2.28 11.13 2.62; N -1.29 10.53 2.00; C -0.28 9.68 2.70; C 0.79 10.51 3.43; C -0.84 8.50 3.50; N -3.19 11.83 1.84; C -4.29 12.57 2.54; C -3.84 13.85 3.25; C -5.30 11.72 3.32"}}, {"copies": 2, "per_nm²": 1.5, "each_further_copy_eV": {"rev-vdW-DF2": 5.51, "r²SCAN+rVV10": 6.15, "optB88-vdW": 5.14, "RPBE": 9.31, "range": "4.17 eV, 64% of their mean size (1.01 eV without RPBE)", "signs": "agree"}, "mean_of_all_copies_eV": {"rev-vdW-DF2": 5.44, "r²SCAN+rVV10": 5.98, "optB88-vdW": 5.16, "RPBE": 9.19}, "in_rev-vdW-DF2": {"copies_by_their_bonds": {"N to 1 Ni (×2)": 2}, "bonds_to_the_slab_Å": {"N–Ni": "1.92 to 1.93"}, "to_the_nearest_other_copy_Å": "3.63", "mean_bader_charge_e": -0.42, "work_function_eV": 3.69, "moment_of_the_cell_μB": {"clean": 64.57, "with_it": 63.96}, "largest_move_of_a_slab_atom_Å": 0.19, "structure_Å": "C -2.30 11.32 4.23; C -2.09 11.49 2.74; N -1.39 10.57 2.06; C -0.76 9.39 2.70; C 0.53 9.69 3.48; C -1.71 8.42 3.41; N -2.63 12.53 2.09; C -3.44 13.57 2.77; C -2.60 14.56 3.57; C -4.71 13.07 3.49; C 6.89 5.56 4.28; C 6.89 5.53 2.76; N 7.44 4.50 2.11; C 8.17 3.41 2.80; C 7.33 2.56 3.75; C 9.55 3.82 3.34; N 6.28 6.51 2.07; C 5.67 7.70 2.72; C 4.45 7.42 3.60; C 6.68 8.70 3.30"}}, {"copies": 3, "per_nm²": 2.3, "each_further_copy_eV": {"rev-vdW-DF2": 7.94, "r²SCAN+rVV10": 8.36, "optB88-vdW": 7.64, "RPBE": 13.78, "range": "6.14 eV, 65% of their mean size (0.72 eV without RPBE)", "signs": "agree"}, "mean_of_all_copies_eV": {"rev-vdW-DF2": 6.28, "r²SCAN+rVV10": 6.78, "optB88-vdW": 5.99, "RPBE": 10.72}, "in_rev-vdW-DF2": {"copies_by_their_bonds": {"N to 1 Ni (×2)": 2, "C to 1 Ni; N to 1 Ni; N to 2 Ni": 1}, "bonds_to_the_slab_Å": {"C–Ni": "2.03", "N–Ni": "1.93 to 2.02"}, "to_the_nearest_other_copy_Å": "2.99 to 3.13", "mean_bader_charge_e": -0.52, "work_function_eV": 3.36, "moment_of_the_cell_μB": {"clean": 64.57, "with_it": 63.02}, "largest_move_of_a_slab_atom_Å": 0.28, "structure_Å": "C -0.31 10.20 4.26; C -0.45 10.01 2.76; N -1.16 10.90 2.06; C -1.62 12.19 2.64; C -0.47 13.15 2.83; C -2.57 12.25 3.84; N 0.07 8.95 2.14; C 0.95 8.03 2.89; C 2.24 8.74 3.36; C 0.24 7.20 3.96; C 6.96 5.01 4.31; C 6.95 5.16 2.80; N 7.85 4.49 2.06; C 9.05 3.87 2.69; C 9.89 4.84 3.50; C 8.86 2.50 3.34; N 6.04 5.93 2.19; C 4.88 6.49 2.94; C 5.22 7.28 4.22; C 3.78 5.47 3.20; C -0.77 -0.43 2.66; C 0.46 0.09 1.94; N 0.87 1.41 2.06; C 0.12 2.37 2.92; C 0.02 1.99 4.42; C 0.83 3.72 2.87; N 1.52 -0.87 1.68; C 2.37 -1.26 2.87; C 1.79 -1.02 4.27; C 2.84 -2.70 2.80"}}, {"copies": 4, "per_nm²": 3.0, "mean_of_all_copies_eV": {"rev-vdW-DF2": 7.61, "r²SCAN+rVV10": 8.18, "optB88-vdW": 7.28, "RPBE": 11.96}, "in_rev-vdW-DF2": {"copies_by_their_bonds": {"N to 1 Ni": 1, "C to 1 Ni; N to 2 Ni (×2)": 1, "H to 1 Ni; N to 1 Ni": 1, "N to 1 Ni (×2)": 1}, "bonds_to_the_slab_Å": {"C–Ni": "2.05", "H–Ni": "1.82", "N–Ni": "1.94 to 2.07"}, "to_the_nearest_other_copy_Å": "2.91 to 3.00", "mean_bader_charge_e": -0.48, "work_function_eV": 3.61, "moment_of_the_cell_μB": {"clean": 64.57, "with_it": 63.85}, "largest_move_of_a_slab_atom_Å": 1.45, "structure_Å": "C 0.04 -0.44 5.67; C 0.90 -0.74 4.44; N 1.85 -1.61 4.48; C 2.44 -2.16 5.72; C 3.29 -1.09 6.43; C 1.59 -2.92 6.75; N 0.57 -0.05 3.26; C 0.69 1.43 3.42; C 1.23 1.96 4.76; C -0.58 2.19 3.06; C -1.26 5.67 3.15; C -2.04 6.21 1.98; N -3.15 5.47 1.54; C -4.01 4.90 2.63; C -4.22 5.86 3.80; C -3.55 3.55 3.16; N -1.99 7.56 1.69; C -1.44 8.39 2.79; C 0.06 8.46 2.82; C -2.00 9.79 2.74; C 1.73 4.83 2.48; C 2.66 5.77 3.19; N 2.46 6.16 4.42; C 1.49 5.62 5.35; C 2.25 4.88 6.47; C 0.69 6.77 5.98; N 3.72 6.22 2.44; C 4.97 6.53 3.18; C 5.88 7.43 2.37; C 4.93 7.07 4.63; C 6.68 0.84 4.29; C 6.88 1.14 2.81; N 6.12 2.05 2.20; C 5.12 2.87 2.91; C 3.77 2.20 2.97; C 5.40 3.42 4.33; N 7.77 0.43 2.10; C 8.98 -0.12 2.73; C 9.09 -1.63 2.82; C 9.46 0.40 4.09"}}], "denser_layers": "The search stopped once further copies bound over 3.5 eV more weakly than a lone one on PET-MAD. Beyond 3 in the cell further copies bind over 3.5 eV more weakly than a lone one in rev-vdW-DF2, so those rows are forced packings. A real layer may saturate well before that, or take up more by rebuilding the face further.", "lower_structures": ["In rev-vdW-DF2, with 4 in the cell, a start in which one of the slab's atoms left its site ended 0.20 eV a cell lower, so that layer is at best metastable."], "whether_the_methods_agree_on_further_copies": {"margin_eV": 0.05, "on_each_member's_sign": {"agree": 3, "disagree": 0}, "on_each_pair's_order": {"agree": 2, "disagree": 0, "too_close_to_tell": 1}}, "doubts": ["Some of these results are doubtful; see the notes after them."], "notes_on_the_results": {"doubts": ["The layer of 3 changes the cell's moment by -1.5 μB in rev-vdW-DF2, but by +0.6 in r²SCAN+rVV10, so their magnetic states may differ.", "The layer of 4 changes the cell's moment by -0.7 μB in rev-vdW-DF2, but by +1.4 in r²SCAN+rVV10, so their magnetic states may differ.", "With 4 in the cell, atoms of the slab move by up to 1.4 Å, which the listed structures don't show. So those energies include a lifting of atoms or a rebuilding of the face, which wasn't searched for itself. They can lie several eV a cell above the lowest, so no further copy's energy is listed between such a row and the next."]}, "run_times": ["a search for a fragment's layers with the learned potential PET-MAD (235 atoms): 4,460 s on 16 vCPUs (AMD EPYC).", "anneals by molecular dynamics, and relaxations with a learned potential, and not DFT, 4 runs (127 to 208 atoms): 120 to 141 s each on one shared H100.", "relaxations with a learned potential, and not DFT, 4 runs (127 to 208 atoms): 2 to 3 s each on one shared H100.", "rev-vdW-DF2 relaxation of a slab in our DFT code, 19 runs (100 to 208 atoms): 334 to 7,993 s each on 16 vCPUs (AMD EPYC, Intel Xeon).", "rev-vdW-DF2 single point on a slab in our DFT code, with a search for lower electronic states, 6 runs (100 to 208 atoms): 252 to 764 s each on 16 vCPUs (AMD EPYC, Intel Xeon).", "r²SCAN+rVV10 single point on a slab in our DFT code, with a search for lower electronic states, 5 runs (100 to 208 atoms): 832 to 1,519 s each on 16 vCPUs (AMD EPYC, Intel Xeon).", "optB88-vdW single point on a slab in our DFT code, with a search for lower electronic states, 5 runs (100 to 208 atoms): 405 to 1,332 s each on 16 vCPUs (AMD EPYC, Intel Xeon).", "RPBE single point on a slab in our DFT code, with a search for lower electronic states, 5 runs (100 to 208 atoms): 304 to 595 s each on 16 vCPUs (AMD EPYC, Intel Xeon)."]}